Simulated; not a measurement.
{"formula": "La2Ga2Te", "space_group": "R-3m", "property": "relaxed structure and formation energy", "method": {"name": "r²SCAN+rVV10", "program": "dft", "known_error": "On compounds with a large volume per atom in our tests, it missed measured formation enthalpies by 0.06 eV per atom and volumes by 1.7% on average. Its competing phases and elements may have used any of our builds. Put on one zero, their energies agreed within 0.13 meV per atom in nine of ten, but about one magnetic run in fifty ended in another state."}, "notes": ["A learned potential took the relaxation's first steps, and DFT finished it. No distortion of lower symmetry was looked for, except any that an order of spins or orbitals brings, so the crystal may be unstable against one.", "The values with spin–orbit coupling rest on a further run, with no atom moved. All the others leave it out.", "The hull is built from a list of measured and predicted phases of these elements, in the same method. Most of those were relaxed by a learned potential and then loosely by DFT, which in a few left the potential's cell as it was.", "The states at the Fermi level are averaged over about 0.1 eV.", "The formation energy is relative to double hcp La, α-Ga and trigonal Te.", "Our list of phases has no other structure of this formula, so none was compared."], "structure": {"cell": {"a": 4.347, "c": 25.372}, "sites": [["La", "6c", 0, 0, 0.4149], ["Ga", "6c", 0, 0, 0.1776], ["Te", "3a", 0, 0, 0]], "relaxed_in": "r²SCAN+rVV10", "before_relaxation": {"source": "a guess, made by putting other elements into another crystal's structure, and relaxing or resizing it with learned potentials", "space_group": "R-3m", "cell": {"a": 4.359, "c": 25.416}, "sites": [["La", "6c", 0, 0, 0.4156], ["Ga", "6c", 0, 0, 0.1761], ["Te", "3a", 0, 0, 0]]}}, "values": {"formation_energy_eV_per_atom": -1.283, "energy_above_hull_meV_per_atom": 0, "cohesive_energy_eV_per_atom": 4.69, "band_gap_eV": 0.0, "states_at_fermi_level_per_eV_per_atom": 0.26, "unenhanced_sommerfeld_coefficient_mJ_per_K2_per_mol_of_atoms": 0.62, "density_g_per_cm3": 6.54, "volume_Å3_per_atom": 27.69, "magnetic_order": "none", "formation_energy_with_spin_orbit_eV_per_atom": -1.282, "band_gap_with_spin_orbit_eV": 0.0, "states_at_fermi_level_with_spin_orbit_per_eV_per_atom": 0.26, "dimensions_of_bonding": 3, "is_polar": false, "nearest_neighbours_Å": {"Ga–Ga": 2.57, "La–Ga": 3.14, "La–Te": 3.25}, "neighbours": {"La": "6 Ga (3 at 3.14 and 3 at 3.50 Å) and 3 Te at 3.25 Å", "Ga": "3 Ga at 2.57 Å and 6 La (3 at 3.14 and 3 at 3.50 Å)", "Te": "6 La at 3.25 Å [TeLa₆ octahedron, angles 84 to 96°]"}, "lowest_mixture_of_other_formulas": [{"formula": "LaGa2", "space_group": "P6/mmm", "share_of_atoms": 0.6, "formation_energy_eV_per_atom": -0.825, "structure_is_from": "the Materials Project"}, {"formula": "LaTe", "space_group": "Fm-3m", "share_of_atoms": 0.4, "formation_energy_eV_per_atom": -1.842, "structure_is_from": "the Materials Project"}], "energy_above_that_mixture_meV_per_atom": -51}, "notes_on_the_results": {"notes": ["Through its 3 Te, La shares edges with 3 La, and corners with 9 La (La–Te–La 84 to 180°). That count leaves out Ga.", "The relaxed crystal is itself among the listed phases, one built by analogy with a form of Sm₂Ga₂Te.", "No lower state came from starting with parallel spins. The first, coarse run had moments, which died in the relaxation.", "Its electrons could fill whole bands, but these overlap the next by at least 0.80 eV."]}, "run_times": {"relaxation_and_ground_state": ["The learned potential PET-MAD, first guess at the structure, which DFT may not use (5 atoms): 9 s on 4 vCPUs (Intel Xeon).", "r²SCAN+rVV10 single point, 5 runs (5 atoms): from 7 s (256 k-points, light settings) to 17 s (722 k-points) on 4 vCPUs (AMD EPYC), summing to 62 s.", "r²SCAN+rVV10 relaxation, 2 runs (5 atoms, 338 k-points, spin-polarised, 5 steps): 12 to 17 s each on 16 vCPUs (AMD EPYC).", "r²SCAN+rVV10 single point with band energies (5 atoms, 392 k-points, bands at 180 k-points): 8 s on 16 vCPUs (AMD EPYC).", "r²SCAN+rVV10 single point with density of states (5 atoms, 196 k-points, 1,568-point k-mesh for the density of states): 20 s on 4 vCPUs (AMD EPYC).", "r²SCAN+rVV10+SOC single point with density of states (5 atoms, 196 k-points, 1,568-point k-mesh for the density of states): 21 s on 16 vCPUs (AMD EPYC).", "Together these used 22 vCPU-minutes."]}}